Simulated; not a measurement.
{"formula": "ErRh2Ge2", "space_group": "I4/mmm", "property": "plasma frequency and Fermi velocity", "method": {"name": "r²SCAN", "program": "Our DFT code and BoltzTraP2 26.3.1", "known_error": "In our tests on 28 metals, its plasma frequencies missed the measured ones by 13% in the median and were mostly too high, most of all in the magnets Fe and FeSn, at 1.7 and 2.6 times the measured."}, "notes": ["BoltzTraP2 interpolated the bands from 264 irreducible k-points. The sums over the Fermi surface are at 300 K, without spin–orbit coupling. The plasma frequency is Drude's, unscreened. All electrons are taken to have one mean free path λ, which isn't calculated. Correlations that make electrons heavier are left out.", "The remaining notes are on the crystal's structure and ground state.", "Er is calculated as trivalent, with its 4f electrons held in the core, so their moment and levels are left out. Its PAW file is pslibrary's, regenerated with an added f projector that was set by agreement with VASP."], "structure": {"cell": {"a": 4.092, "c": 10.242}, "sites": [["Er", "2a", 0, 0, 0], ["Rh", "4d", 0, 0.5, 0.25], ["Ge", "4e", 0, 0, 0.3789]], "relaxed_in": "r²SCAN", "starting_structure": "a calculated one from the Materials Project"}, "values": {"plasma_frequency_eV": 4.13, "rms_fermi_velocity_1e5_m_per_s": 4.75, "resistivity_times_mean_free_path_1e-16_ohm_m2": 16.0, "lowest_plasma_frequency_eV": 3.48, "highest_plasma_frequency_eV": 5.2, "resistivity_times_mean_free_path_along_best_axis_1e-16_ohm_m2": 11.2, "resistivity_times_mean_free_path_along_worst_axis_1e-16_ohm_m2": 20.5}, "ground_state": {"method": "r²SCAN", "program": "our DFT code", "energy_above_hull_meV_per_atom": 0, "magnetic_order_without_4f_moments": "none"}, "notes_on_the_results": {"notes": ["The plasma frequency is 3.48 eV in the ab plane and 5.20 along c, with a root mean square of 4.13. On their own k-mesh, these sums have 0.50 states per eV and atom at the Fermi level.", "The resistivity times λ is 20.5 × 10⁻¹⁶ Ω m² in the ab plane and 11.2 along c, with a harmonic mean of 16.0."]}, "run_times": {"this_property": ["Our DFT code, r²SCAN single point with band energies, 3 runs (5 atoms, 512 k-points): from 11 s (bands at 89 k-points) to 15 s (bands at 264 k-points) on 4 vCPUs (AMD EPYC), summing to 39 s.", "BoltzTraP2, band interpolation and Boltzmann transport, 2 runs (5 atoms, 3 bands): 7 s (264 irreducible k-points) and 9 s (89 irreducible k-points) on 4 vCPUs (AMD EPYC).", "Together these used 3.7 vCPU-minutes."]}}